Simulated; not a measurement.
{"formula": "LuFe2B2", "space_group": "I4/mmm", "property": "magnetic ground state among collinear orders", "method": {"name": "r²SCAN", "program": "dft", "known_error": "On metals of V to Ni other than oxides and halides in our tests, it told rightly whether a magnet has a net moment or is an antiferromagnet in 82 of 96, made strong magnets' net moments 14% too large on average, and gave moments to 13 of 22 that have no magnetic order. Its competing phases and elements may have used one too. Put on one zero, their energies agreed within 0.13 meV per atom in nine of ten, but about one magnetic run in fifty ended in another state."}, "notes": ["The moments are spins alone, and a site's is that within a sphere whose radius is about 0.4 of its atom's shortest bond.", "The polarisation is averaged over about 0.1 eV.", "Moments that are too large can reverse the polarisation's sign, as they do in iron.", "r²SCAN puts the magnetic metals Cr, Fe and Co too low in energy beside many of their compounds, so one that has been made can seem unstable, most of all where that element is among its competing phases.", "In our tests r²SCAN made most magnetic metals' net moments too large, a few by over half. A weak moment can be several times too large, and even a large one may not be real."], "caution": "Some of these results are doubtful; see the notes after them.", "values": {"magnetic_order": "ferromagnetic", "kind_of_order_is_decided_in_this_method": true, "net_moment_μB_per_formula_unit": 3.32, "magnetisation_T": 0.7, "site_moments_μB": {"Lu": -0.06, "Fe": 1.88, "B": -0.12}, "spin_polarisation_at_fermi_level_percent": 29, "list_of_orders": [{"order": "parallel spins", "energy_meV_per_magnetic_atom": 0}, {"order": "spins opposed in none of the Fe–Fe pairs at 2.43 Å and all at 4.66 Å", "energy_meV_per_magnetic_atom": 6.9}, {"order": "spins opposed in 1/4 of the Fe–Fe pairs at 2.43 Å and none at 4.66 Å", "energy_meV_per_magnetic_atom": 112}, {"order": "spins opposed in half of the Fe–Fe pairs at 2.43 Å and half at 4.66 Å", "energy_meV_per_magnetic_atom": 139}, {"order": "spins opposed in all of the Fe–Fe pairs at 2.43 Å and all at 4.66 Å", "energy_meV_per_magnetic_atom": 316}]}, "structure": {"cell": {"a": 3.436, "c": 9.322}, "sites": [["Lu", "2a", 0, 0, 0], ["Fe", "4d", 0, 0.5, 0.25], ["B", "4e", 0, 0, 0.394]], "relaxed_in": "r²SCAN", "starting_structure": "a calculated one from the Materials Project"}, "ground_state": {"method": "r²SCAN", "program": "dft", "energy_above_hull_meV_per_atom": 43}, "notes_on_the_results": {"notes": ["By their coarse meshes of k-points, the list's energies can be several meV off.", "This is the lowest state found from 15 collinear starts. The list's distances and energies, per Fe, are from rougher runs with fewer k-points, on the structure relaxed from parallel spins. With the two compared states relaxed and with the full k-points, the best other state lies 6.8 meV per Fe higher. The list leaves out further states, from +169 up."]}}